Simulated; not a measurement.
{"formula": "Pt2Si", "space_group": "I4/mmm", "property": "dilute substitutional solute", "of": {"solute": "Sc"}, "method": {"name": "r²SCAN supercell, relaxed in a fixed cell and corrected for its strain", "program": "our DFT code", "known_error": "In pure non-magnetic metals, plain r²SCAN missed 22 measured heats of solution by 0.13 eV on average and up to 0.5, 32 changes of volume by 0.6 Å³ and up to 3.8, with transition metals' the worst, and 18 bindings with a vacancy by 0.07 eV and up to 0.2, and all three heats at saturation were 0.3 to 0.7 eV too high; no compound was checked."}, "notes": ["One atom of Sc took the place of one of Si or Pt in a supercell of 48 atoms that repeats every 9.9 Å, and the atoms were relaxed in the fixed cell. Each of two unlike sites was calculated.", "No site between the atoms was calculated. Each relaxation kept its starting symmetry, so a lower form with less would have been missed. Zero-point motion and the entropy of vibrations are left out.", "The values leave out spin–orbit coupling."], "caution": "Some of these results are doubtful; see the notes after them.", "values": {"replaces": "Si", "heat_of_solution_from_its_element_eV": -2.0, "chemical_potential_of_the_replaced_atom_for_that_heat_from_its_element_eV": -1.88, "heat_of_solution_at_saturation_eV": 1.64, "change_of_volume_Å3_per_solute_atom": 9.5}, "structure": {"cell": {"a": 3.945, "c": 5.952}, "sites": [["Pt", "4d", 0, 0.5, 0.25], ["Si", "2a", 0, 0, 0]], "relaxed_in": "r²SCAN", "starting_structure": "a measured one from the Crystallography Open Database"}, "ground_state": {"method": "r²SCAN", "program": "our DFT code", "energy_above_hull_meV_per_atom": 0, "magnetic_order": "none"}, "repeats": [{"of": "a solute", "report": ["Sc as a solute, by VASP in r²SCAN, with the atoms where our DFT code left them, and our DFT code's values in brackets: its heat of solution is −2.03 eV (−2.00), its heat at saturation is 1.60 eV (1.64) and it changes the volume by 9.4 Å³ (9.5).", "Only the sites that gave those values were repeated. The repeat keeps the first calculation's atoms and supercell, so it doesn't show whether a lower form was missed, or test the supercell's size. It takes the first calculation's corrections for finer k-points and for the cell's swelling, its bulk modulus, and its chemical potentials as counted from the elements."], "run_times": {"this_calculation": ["Our DFT code, r²SCAN single point (3 atoms, 432 k-points): 3 s on 4 vCPUs (Intel Xeon 6975P-C)."]}}], "notes_on_the_results": {"notes": ["Its heat of solution on Si is −2.00 eV, counted from hcp Sc (space group P6_3/mmc, ferromagnetic in r²SCAN, unlike the real metal; the moments lower it by about 40 meV per atom), so dissolving it gives off heat. That is for the growth of the host that favours the solute most, with a chemical potential, counted from the element at 0 K, of −1.88 eV for Si, in equilibrium with solid Pt₅Si₂ from our own calculations. It would be −0.63 eV on Pt, in the growth that favours each. So those differences aren't site preferences. In a growth in which the host is poorest in Si, the Sc prefers the site of Si to that of Pt by 2.08 eV. In a growth in which the host is poorest in Pt, the Sc prefers the site of Pt to that of Si by 0.05 eV. At saturation the heat on Si is 1.64 eV, with chemical potentials, counted from the elements at 0 K, of −2.55 eV for Sc and −0.79 eV for Si, in equilibrium with solid ScPt₅Si from Alexandria and solid ScPt₂Si from the Materials Project. That heat depends on how stable solid ScPt₅Si really is, for which only a predicted structure was used. The higher that is, the less dissolves.", "Relaxing moves the nearest atoms: 8 Pt by 0.15 Å outwards on average. By the cell's stress and the host's bulk modulus, each atom of Sc would swell the crystal by 9.5 Å³, or 62% of a mean atom's volume. For the fixed cell's strain, 0.06 eV has been taken off its energy there. For so large a misfit, larger cells changed the heats by up to 0.2 eV in our tests. The Sc has next to no moment."]}, "run_times": {"this_property": ["Our DFT code, r²SCAN single point, 7 runs: from 9 s (3 atoms, 3,072 k-points) to 62 s (48 atoms, 192 k-points) on 16 vCPUs (AMD EPYC), summing to 3.5 min.", "Our DFT code, r²SCAN relaxation in a fixed cell, 4 runs (48 atoms, 3×3×3 k-mesh): from 20 s to 35 s (both of those: 5 steps) on 16 vCPUs (AMD EPYC), summing to 1.7 min.", "Its runs, timed or not, include those on the perfect crystal, but not any shared ones behind its elements' energies and its competing phases."]}}